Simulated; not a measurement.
{"material": "Pb(001) on TiN(001) (rock salt structure)", "family": "metal films on conducting carbides and nitrides", "design": {"metal": "Pb(001)", "substrate": "TiN(001)"}, "interface": "Pb(001) on TiN(001) (rock salt structure)", "metal_structure": "fcc", "model": "A clean film on a clean face, at 0 K. It is strained to a common cell with at least six of its atoms to a layer, and never to a smaller one or a multiple of that, even where the two lattices match, so it usually meets the face at many different sites. The work of adhesion is the work to part them, or twice the metal's surface energy if that is less. The contact angle follows from it by the Young–Dupré equation.", "method": "r²SCAN+rVV10 with PAW at 450 eV, in the DFT code. The learned potential PET-MAD searched for the face's reconstruction and the film's placing, and DFT relaxed the lowest that it found, with the ceramic's lower half held and the film's outer layers rigid. There is no dipole correction. The metal's surface energy is for the film's own strain, by r²SCAN+rVV10, with its own PAW datasets and a smooth cutoff centred on 330 eV. The crystal was strained in the plane as the film is, and its planes' spacing was relaxed. A slab of eight such planes, with one cell in the plane and so no room to reconstruct, was relaxed, and counted from that crystal. With no strain that method gives 0.47 J/m², against 0.47 at 450 eV in the DFT code. Each material's crystal, the ceramic's surface energy and an insulator's band edges were calculated once beforehand, and aren't among this design's timed runs. The crystals and edges are from the DFT code, and a surface energy whose method isn't given above is from the DFT code.", "check_against_measurements": {"summary": "The work of adhesion was compared with published wetting, mostly read at second hand (Samsonov 1980, Xiao 1996, Nicholas 1998, Frage 2002, and others). Nearly all is of liquid drops, whose works were divided by 0.78, the median ratio of the liquids' measured tensions to the calculated surface energies. Only six pairs on these crystals were scored, too few for a verdict. Changes between Ag, Cu, Co and Ni on TiN were 0.89 J/m² off, against 1.68 for predicting none. The one change of substrate was 2.7 J/m² off, against a single doubtful angle for Co on ZrN, so the least change is supported only for a change of metal. On TiN and TiC, Ag, Cu, Co and Sn came out 0.5 to 1.2 J/m² too high. Pairs that reacted in the laboratory or were disputed were left out, though some are allowed here, such as Co on TiC. The angle was not scored, and the height is unchecked. Those six are all on the rock salt structure. Two that were found later, Cu on Mo₂C and Ag on Ti₂SnC, were missed by 0.1 and 0.2 J/m². The second was calculated to wet fully, so its value is just twice silver's surface energy. The other structures are unchecked, as are films of Sb, Bi and compounds.", "properties": {"work of adhesion": {"bar": "missed, with an error in a change of 1.30 J/m² where at most 0.45 was allowed, on 4 independent changes where 8 were needed", "least_change_taken_as_resolved": "1.5 J/m²"}}}, "caution": "Some of these results are doubtful; see the notes after them.", "work_of_adhesion_J_per_m2": 0.87, "work_to_part_J_per_m2": 0.87, "work_to_part_before_sides_relax_J_per_m2": 1.01, "work_to_part_by_PET_MAD_J_per_m2": 0.35, "given_back_as_sides_relax_J_per_m2": {"film": 0.01, "ceramic": 0.13}, "contact_angle_degrees": 40, "metal_surface_energy_J_per_m2": 0.49, "ceramic_surface_energy_mean_of_both_faces_J_per_m2": 1.86, "first_layer_above_highest_ceramic_atom_angstrom": 2.92, "first_layer_to_nearest_ceramic_atom": {"Pb–Ti": {"least_angstrom": 3.07, "mean_angstrom": 3.16, "film_atoms": 9, "film_atoms_near_the_least": 9, "near_means_within_angstrom": 0.35}, "Pb–N": {"least_angstrom": 2.91, "mean_angstrom": 3.21, "film_atoms": 9, "film_atoms_near_the_least": 4, "near_means_within_angstrom": 0.35}}, "in_the_top_angstrom_of_a_cell_of_the_bare_face": "1 N and 1 Ti", "area_angstrom2": 116.0, "film_principal_strains": [0.025, 0.025], "angle_as_laid_between_film_shortest_in_plane_bond_and_face_shortest_repeat_degrees": 33.7, "k_mesh": [3, 3, 1], "structure_relaxed_by_PET_MAD": {"cell_angstrom": [[-5.975, 8.963, 0.0], [-8.963, -5.975, 0.0], [0.0, 0.0, 27.881]], "elements": ["Ti", "Ti", "Ti", "Ti", "Ti", "Ti", "Ti", "Ti", "Ti", "Ti", "Ti", "Ti", "Ti", "N", "N", "N", "N", "N", "N", "N", "N", "N", "N", "N", "N", "N", "Ti", "Ti", "Ti", "Ti", "Ti", "Ti", "Ti", "Ti", "Ti", "Ti", "Ti", "Ti", "Ti", "N", "N", "N", "N", "N", "N", "N", "N", "N", "N", "N", "N", "N", "Ti", "Ti", "Ti", "Ti", "Ti", "Ti", "Ti", "Ti", "Ti", "Ti", "Ti", "Ti", "Ti", "N", "N", "N", "N", "N", "N", "N", "N", "N", "N", "N", "N", "N", "Ti", "Ti", "Ti", "Ti", "Ti", "Ti", "Ti", "Ti", "Ti", "Ti", "Ti", "Ti", "Ti", "N", "N", "N", "N", "N", "N", "N", "N", "N", "N", "N", "N", "N", "Pb", "Pb", "Pb", "Pb", "Pb", "Pb", "Pb", "Pb", "Pb", "Pb", "Pb", "Pb", "Pb", "Pb", "Pb", "Pb", "Pb", "Pb", "Pb", "Pb", "Pb", "Pb", "Pb", "Pb", "Pb", "Pb", "Pb", "Pb", "Pb", "Pb", "Pb", "Pb", "Pb", "Pb", "Pb", "Pb"], "positions_angstrom": [[-10.457, 1.493, 5.66], [-10.457, 4.481, 5.66], [-7.469, -1.494, 5.66], [-7.469, 1.493, 5.66], [-7.469, 4.481, 5.66], [-7.469, 7.469, 5.66], [-4.482, -1.494, 5.66], [-4.482, 1.493, 5.66], [-4.482, 4.481, 5.66], [-13.445, 1.493, 5.66], [-1.494, 1.493, 5.66], [-10.457, -1.494, 5.66], [-7.469, -4.482, 5.66], [-11.951, 2.987, 5.5], [-5.976, -2.988, 5.5], [-8.963, -0.0, 5.5], [-8.963, 2.987, 5.5], [-8.963, 5.975, 5.5], [-2.988, -0.0, 5.5], [-5.976, -0.0, 5.5], [-5.976, 2.987, 5.5], [-5.976, 5.975, 5.5], [-5.976, 8.963, 5.5], [-2.988, 2.987, 5.5], [-11.951, -0.0, 5.5], [-8.963, -2.988, 5.5], [-11.95, -0.0, 7.657], [-11.95, 2.988, 7.657], [-8.963, -2.988, 7.657], [-8.963, 0.0, 7.657], [-8.963, 2.988, 7.657], [-8.963, 5.975, 7.657], [-5.975, -2.988, 7.657], [-5.975, -0.0, 7.657], [-5.975, 2.988, 7.657], [-5.975, 5.975, 7.657], [-2.988, -0.0, 7.657], [-2.988, 2.988, 7.657], [0.0, 0.0, 7.657], [-10.457, 1.494, 7.657], [-10.457, 4.481, 7.657], [-7.469, -1.494, 7.657], [-7.469, 1.494, 7.657], [-7.469, 4.481, 7.657], [-7.469, 7.469, 7.657], [-4.482, -1.494, 7.657], [-4.482, 1.494, 7.657], [-4.482, 4.481, 7.657], [-13.444, 1.494, 7.657], [-1.494, 1.494, 7.657], [-10.457, -1.494, 7.657], [-7.469, -4.482, 7.657], [-10.455, 1.497, 9.754], [-10.456, 4.481, 9.754], [-7.466, -1.496, 9.758], [-7.47, 1.498, 9.754], [-7.471, 4.482, 9.755], [-7.464, 7.47, 9.754], [-4.484, -1.487, 9.758], [-4.482, 1.49, 9.755], [-4.477, 4.486, 9.757], [-13.449, 1.493, 9.758], [-1.494, 1.496, 9.762], [-10.463, -1.492, 9.755], [-7.468, -4.474, 9.754], [-11.95, 2.988, 9.801], [-5.97, -2.986, 9.804], [-8.96, -0.001, 9.801], [-8.961, 2.988, 9.799], [-8.962, 5.977, 9.802], [-2.983, -0.0, 9.803], [-5.976, -0.001, 9.804], [-5.972, 2.989, 9.802], [-5.972, 5.973, 9.804], [0.003, 0.003, 9.803], [-2.987, 2.986, 9.804], [-11.95, 0.004, 9.804], [-8.963, -2.986, 9.804], [-11.953, 0.003, 11.825], [-11.948, 2.988, 11.801], [-8.962, -2.99, 11.818], [-8.962, 0.002, 11.8], [-8.962, 2.988, 11.829], [-8.961, 5.974, 11.8], [-5.971, -2.984, 11.825], [-5.978, -0.003, 11.825], [-5.975, 2.987, 11.8], [-5.972, 5.973, 11.825], [-2.987, 0.003, 11.817], [-2.984, 2.989, 11.819], [-0.002, 0.0, 11.816], [-10.451, 1.497, 11.91], [-10.453, 4.479, 11.909], [-7.469, -1.498, 11.913], [-7.47, 1.499, 11.908], [-7.471, 4.481, 11.908], [-7.46, 7.464, 11.915], [-4.477, -1.486, 11.911], [-4.486, 1.488, 11.916], [-4.474, 4.48, 11.912], [-13.448, 1.498, 11.912], [-1.491, 1.496, 11.911], [-10.462, -1.486, 11.916], [-7.461, -4.473, 11.915], [-12.745, 8.995, 15.024], [-9.804, 11.099, 15.018], [-15.767, 6.875, 15.011], [-11.084, 5.942, 15.022], [-8.064, 8.085, 15.005], [-14.017, 3.864, 15.003], [-14.902, 11.964, 15.029], [-11.942, 14.124, 15.023], [-17.86, 9.818, 15.021], [-15.306, 9.438, 17.213], [-12.365, 11.555, 17.207], [-9.376, 13.485, 17.341], [-13.383, 6.448, 17.342], [-10.436, 8.518, 17.342], [-7.425, 10.468, 17.374], [-11.457, 3.408, 17.221], [-8.516, 5.529, 17.216], [-5.48, 7.462, 17.343], [-12.906, 8.984, 19.904], [-9.918, 10.976, 19.904], [-15.894, 6.992, 19.904], [-10.914, 5.996, 19.904], [-7.927, 7.988, 19.904], [-13.902, 4.004, 19.904], [-14.898, 11.972, 19.904], [-11.91, 13.963, 19.904], [-17.885, 9.98, 19.904], [-15.396, 9.482, 22.381], [-12.408, 11.474, 22.381], [-9.42, 13.465, 22.381], [-13.404, 6.494, 22.381], [-10.416, 8.486, 22.381], [-7.429, 10.478, 22.381], [-11.412, 3.506, 22.381], [-8.425, 5.498, 22.381], [-5.437, 7.49, 22.381]]}, "structure_relaxed_by_DFT": {"cell_angstrom": [[-5.975, 8.963, 0.0], [-8.963, -5.975, 0.0], [0.0, 0.0, 27.881]], "elements": ["Ti", "Ti", "Ti", "Ti", "Ti", "Ti", "Ti", "Ti", "Ti", "Ti", "Ti", "Ti", "Ti", "N", "N", "N", "N", "N", "N", "N", "N", "N", "N", "N", "N", "N", "Ti", "Ti", "Ti", "Ti", "Ti", "Ti", "Ti", "Ti", "Ti", "Ti", "Ti", "Ti", "Ti", "N", "N", "N", "N", "N", "N", "N", "N", "N", "N", "N", "N", "N", "Ti", "Ti", "Ti", "Ti", "Ti", "Ti", "Ti", "Ti", "Ti", "Ti", "Ti", "Ti", "Ti", "N", "N", "N", "N", "N", "N", "N", "N", "N", "N", "N", "N", "N", "Ti", "Ti", "Ti", "Ti", "Ti", "Ti", "Ti", "Ti", "Ti", "Ti", "Ti", "Ti", "Ti", "N", "N", "N", "N", "N", "N", "N", "N", "N", "N", "N", "N", "N", "Pb", "Pb", "Pb", "Pb", "Pb", "Pb", "Pb", "Pb", "Pb", "Pb", "Pb", "Pb", "Pb", "Pb", "Pb", "Pb", "Pb", "Pb", "Pb", "Pb", "Pb", "Pb", "Pb", "Pb", "Pb", "Pb", "Pb", "Pb", "Pb", "Pb", "Pb", "Pb", "Pb", "Pb", "Pb", "Pb"], "positions_angstrom": [[-10.457, 1.493, 5.66], [-10.457, 4.481, 5.66], [-7.469, -1.494, 5.66], [-7.469, 1.493, 5.66], [-7.469, 4.481, 5.66], [-7.469, 7.469, 5.66], [-4.482, -1.494, 5.66], [-4.482, 1.493, 5.66], [-4.482, 4.481, 5.66], [-13.445, 1.493, 5.66], [-1.494, 1.493, 5.66], [-10.457, -1.494, 5.66], [-7.469, -4.482, 5.66], [-11.951, 2.987, 5.5], [-5.976, -2.988, 5.5], [-8.963, -0.0, 5.5], [-8.963, 2.987, 5.5], [-8.963, 5.975, 5.5], [-2.988, -0.0, 5.5], [-5.976, -0.0, 5.5], [-5.976, 2.987, 5.5], [-5.976, 5.975, 5.5], [-5.976, 8.963, 5.5], [-2.988, 2.987, 5.5], [-11.951, -0.0, 5.5], [-8.963, -2.988, 5.5], [-11.95, 0.0, 7.657], [-11.95, 2.988, 7.657], [-8.963, -2.988, 7.657], [-8.963, 0.0, 7.657], [-8.963, 2.988, 7.657], [-8.963, 5.975, 7.657], [-5.975, -2.988, 7.657], [-5.975, 0.0, 7.657], [-5.975, 2.988, 7.657], [-5.975, 5.975, 7.657], [-2.988, 0.0, 7.657], [-2.988, 2.988, 7.657], [0.0, 0.0, 7.657], [-10.457, 1.494, 7.657], [-10.457, 4.481, 7.657], [-7.469, -1.494, 7.657], [-7.469, 1.494, 7.657], [-7.469, 4.481, 7.657], [-7.469, 7.469, 7.657], [-4.482, -1.494, 7.657], [-4.482, 1.494, 7.657], [-4.482, 4.481, 7.657], [-13.444, 1.494, 7.657], [-1.494, 1.494, 7.657], [-10.457, -1.494, 7.657], [-7.469, -4.482, 7.657], [-10.456, 1.494, 9.759], [-10.457, 4.481, 9.758], [-7.467, -1.498, 9.758], [-7.469, 1.494, 9.758], [-7.47, 4.482, 9.758], [-7.467, 7.472, 9.769], [-4.484, -1.49, 9.758], [-4.478, 1.492, 9.767], [-4.477, 4.484, 9.758], [-13.448, 1.492, 9.758], [-1.493, 1.494, 9.761], [-10.458, -1.498, 9.768], [-7.472, -4.48, 9.769], [-11.952, 2.986, 9.806], [-5.974, -2.988, 9.803], [-8.962, -0.001, 9.806], [-8.963, 2.988, 9.797], [-8.964, 5.976, 9.806], [-2.987, 0.0, 9.803], [-5.976, -0.0, 9.802], [-5.974, 2.988, 9.806], [-5.975, 5.974, 9.802], [-0.001, 0.0, 9.802], [-2.987, 2.987, 9.803], [-11.95, 0.001, 9.803], [-8.963, -2.988, 9.802], [-11.954, 0.004, 11.844], [-11.948, 2.984, 11.823], [-8.957, -2.996, 11.844], [-8.96, 0.002, 11.821], [-8.963, 2.988, 11.845], [-8.965, 5.973, 11.822], [-5.971, -2.984, 11.845], [-5.979, -0.004, 11.845], [-5.977, 2.989, 11.819], [-5.971, 5.97, 11.845], [-2.995, 0.01, 11.844], [-2.979, 2.993, 11.845], [-0.009, -0.007, 11.844], [-10.448, 1.493, 11.879], [-10.458, 4.473, 11.879], [-7.47, -1.504, 11.876], [-7.468, 1.501, 11.881], [-7.476, 4.482, 11.879], [-7.464, 7.454, 11.876], [-4.479, -1.483, 11.877], [-4.496, 1.487, 11.876], [-4.471, 4.479, 11.878], [-13.455, 1.495, 11.875], [-1.493, 1.494, 11.867], [-10.464, -1.481, 11.876], [-7.456, -4.475, 11.876], [-12.842, 8.933, 14.853], [-9.828, 10.902, 14.728], [-15.955, 6.902, 14.727], [-10.977, 6.022, 14.841], [-7.849, 8.065, 14.713], [-13.97, 4.07, 14.702], [-14.905, 11.978, 14.916], [-11.873, 14.043, 14.848], [-17.923, 9.934, 14.843], [-15.44, 9.46, 16.966], [-12.374, 11.428, 16.954], [-9.432, 13.408, 17.031], [-13.461, 6.512, 17.042], [-10.357, 8.461, 17.039], [-7.422, 10.468, 17.058], [-11.434, 3.558, 16.984], [-8.373, 5.525, 16.973], [-5.409, 7.55, 17.044], [-12.904, 8.981, 19.515], [-9.916, 10.972, 19.515], [-15.891, 6.989, 19.515], [-10.912, 5.993, 19.515], [-7.924, 7.985, 19.515], [-13.9, 4.001, 19.515], [-14.895, 11.968, 19.515], [-11.908, 13.96, 19.515], [-17.883, 9.976, 19.515], [-15.393, 9.478, 21.992], [-12.406, 11.47, 21.992], [-9.418, 13.462, 21.992], [-13.402, 6.491, 21.992], [-10.414, 8.483, 21.992], [-7.426, 10.474, 21.992], [-11.41, 3.503, 21.992], [-8.422, 5.495, 21.992], [-5.435, 7.487, 21.992]]}, "notes_on_the_results": {"warnings": ["To fit the cell, the film's area is enlarged by over 5%. The metal's surface energy is that strained film's. The comparison with measurements used unstrained ones, so it doesn't test this one.", "The work to part, the contact angle and any cap on the work of adhesion are the strained film's too. A thick film or a drop would shed the strain, and its values would need a less strained cell."]}, "run_times": ["search of a film's placings with PET-MAD (140 atoms): 57 s on 16 vCPUs (Intel Xeon).", "r²SCAN+rVV10 relaxation of a slab, 5 runs (36 to 140 atoms): 32 to 508 s each on 16 vCPUs (AMD EPYC, Intel Xeon).", "r²SCAN+rVV10 relaxation of a metal's crystal and slab, 2 runs (8 atoms): 26 to 29 s each on 16 vCPUs (Intel Xeon)."]}